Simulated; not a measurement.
{"formula": "CsLiYBr5", "space_group": "C2/c", "property": "band gap", "method": {"name": "HSE06, without phonons or spin–orbit coupling, but for the values that name the coupling", "program": "dft"}, "notes": ["The change that spin–orbit coupling makes to the gap is from HSE06 made self-consistent with it.", "Coordinates of k are in the reciprocal axes of the conventional cell."], "values": {"band_gap_eV": 5.22, "gap_type": "direct", "valence_top_at": "Γ", "conduction_bottom_at": "Γ", "least_direct_gap_eV": 5.22, "band_gap_with_spin_orbit_eV": 5.06, "least_direct_gap_with_spin_orbit_eV": 5.06}, "structure": {"cell": {"a": 9.21, "b": 12.642, "c": 10.384, "beta": 109.91}, "sites": [["Cs", "4e", 0, 0.3538, 0.25], ["Li", "4e", 0, 0.6889, 0.25], ["Y", "4a", 0, 0, 0], ["Br", "4e", 0, 0.0766, 0.25], ["Br", "8f", 0.105, 0.2007, 0.6005], ["Br", "8f", 0.198, 0.4245, 0.9412]], "relaxed_in": "r²SCAN+rVV10", "starting_structure": "a calculated one from the Alexandria database"}, "ground_state": {"method": "r²SCAN+rVV10", "program": "dft", "energy_above_hull_meV_per_atom": 52, "band_gap_eV": 4.44, "magnetic_order": "none"}, "notes_on_the_results": {"notes": ["The valence bands are as high at the zone-boundary point k = (0.5, 0.5, 0), to within 0.01 eV."], "on_the_method": {"known_error": "In our tests on ten ionic halides to which it gave 4 to 6 eV, HSE06 was 1.1 to 2.6 eV narrower than the measured band gap."}}, "run_times": {"this_property": ["HSE06 single point with band energies, 2 runs (16 atoms): 34 s (9 k-points, bands at 6 k-points) and 42 s (12 k-points, bands at 5 k-points) on 16 vCPUs (Intel Xeon).", "r²SCAN+SOC single point with band energies (16 atoms, 12 k-points, with a search for the band edges over many further k-points): 19 s on 16 vCPUs (Intel Xeon).", "HSE06+SOC single point with band energies (16 atoms, 9 k-points, bands at 1 k-point): 57 s on 32 vCPUs (Intel Xeon).", "r²SCAN single point (16 atoms, 18 k-points): 20 s on 4 vCPUs (Intel Xeon).", "r²SCAN single point (16 atoms, 84 k-points): 12 s on 16 vCPUs (Intel Xeon).", "r²SCAN single point with band energies, 2 runs (16 atoms, 18 k-points): 11 s (bands at 36 k-points) and 23 s (bands at 55 k-points) on 16 vCPUs (Intel Xeon).", "r²SCAN single point with band energies (16 atoms, 18 k-points, bands at 15 k-points): 21 s on 4 vCPUs (Intel Xeon).", "Together these used 71 vCPU-minutes."]}}